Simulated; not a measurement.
{"fragment": "SiCH3", "formula": "SiCH3", "face": "η₂-CuAl(001)", "about": "Part of a network of reactions for the thermal atomic layer deposition of CuAl on itself. The slab was cut from the crystal at rev-vdW-DF2's lattice (a = 12.064, b = 4.085, c = 6.914 Å), and is 11.3 Å thick, with its lowest 70% of atoms held and Al and Cu outermost. That cell is monoclinic, with β = 124.9°. In rev-vdW-DF2 it had the lowest surface energy of 43 endings of 6 low-index faces that aren't polar, each in its smallest cell, at chemical potentials midway between those of the film's equilibria with its two neighbouring solids. In rev-vdW-DF2's tests of this slab with Cl, CO and an adatom, a finer k-mesh than the energies' moved an energy of adsorption by up to 0.02 eV (1.6%), a wider cell (where the site was the same) by 0.01 eV (1.1%), and more held layers by 0.05 eV (3.6%), where the percentages are of those energies' mean size. The film is taken to be this form of the crystal, though it may grow in another, or be amorphous.", "method": "Plane-wave PAW DFT. rev-vdW-DF2 made the structures and vibrations, from starts that learned potentials proposed, and r²SCAN+rVV10, optB88-vdW and RPBE are single points on those structures. optB88-vdW is close kin to rev-vdW-DF2, so their agreement shows little, and RPBE has no dispersion, so it binds large fragments too weakly. A star marks what is adsorbed. Each fragment is alone in its cell on a clean face, where a film that grows is crowded and rough. Energies are electronic, with no zero-point energy unless they say so. The slab is Al60Cu55, with its lowest 80 atoms held, in a cell of 1.23 nm² by 27.5 Å, with a dipole correction. Its k-mesh is 2×2 shifted for structures and 3×3 shifted for energies, which are extrapolated from a Gaussian smearing of 0.2 eV. Each energy had a search for lower electronic states. rev-vdW-DF2's also tested for a magnet, and the other methods have spin only where it found one. Free molecules and solids were relaxed in rev-vdW-DF2 too, in cells and meshes of their own, and each method has one cutoff for them and the slab. Atoms count as bonded within 1.22 times the sum of their covalent radii plus 0.1 Å, and hollows of different stacking aren't told apart. Wavenumbers are with the slab held still, so by the reduced mass the stretch of a bond to one of its atoms is too low, by up to about half where that atom is much the lighter.", "search": "The learned potential PET-MAD relaxed 40 starts, which were made by docking it at random sites. It then tried 16 changes to the lowest. Another learned potential relaxed 96 more starts. DFT relaxed 3 of the proposed structures.", "known_errors": ["Against 9 binding energies of H, O and small molecules on Ru, Rh and Ir, derived from measurements, the mean absolute error was 0.33 eV (29% of the mean size) in rev-vdW-DF2, 0.49 (43%) in r²SCAN+rVV10, 0.33 (29%) in optB88-vdW and 0.29 (25%) in RPBE. In rev-vdW-DF2, all of them were too strong. RPBE's error is mostly that of NH₃ and two alkanes, which it binds too weakly or not at all. In rev-vdW-DF2, 7 differences between them of over 0.2 eV (0.61 on average) were 25% off, and 100% had the right sign. So rev-vdW-DF2 missed our pass mark (0.2 eV and 25%, with differences under 50% off and 85% right in sign). Trends between faces are barely tested. No measured case had a halogen, a precursor or a large ligand, or was on Mo or a compound.", "A random 75 early fragments were searched again, about three times as hard and from another seed. In rev-vdW-DF2 that found a state over 0.1 eV lower (3% of a mean formation energy) in 6 of them, by at most 0.8 eV. The larger ones among them had had about 50 to 65 starts on PET-MAD, where later ones have 112."], "formation_energy_eV": {"reaction": "CH4(g) + SiH4(g) → SiCH3* + 2.5 H2(g)", "rev-vdW-DF2": -0.26, "r²SCAN+rVV10": -0.13, "optB88-vdW": -0.26, "RPBE": 0.1, "range": "0.36 eV, 192% of their mean size (0.13 eV without RPBE)", "signs": "differ, but only by RPBE's"}, "in_rev-vdW-DF2": {"bonded": "Si to 3 Al and 1 Cu", "bonds_to_the_slab_Å": {"Si5–Al(s)": [2.53, 2.53, 2.54], "Si5–Cu(s)": [2.59]}, "own_bonds_Å": {"C1–H2": 1.1, "C1–H3": 1.1, "C1–H4": 1.1, "C1–Si5": 1.91}, "bader_charge_e": -1.12, "bader_charges_e": {"C1": -0.67, "H2": 0.01, "H3": 0.02, "H4": 0.01, "Si5": -0.5}, "work_function_eV": {"clean": 4.09, "with_it": 4.08}, "d_band_centre_of_the_bonded_atoms_when_clean_eV": -3.45, "largest_move_of_a_slab_atom_Å": 0.53, "wavenumbers_cm-1": "68 94 97 199 215 224 641 733 737 1205 1400 1401 2943 3021 3028", "poses_and_their_eV_above_it_on_the_structures_mesh": [["Si to 3 Al and 1 Cu", 0.0], ["Si to 2 Al and 2 Cu", 0.48]], "structure_Å": "C1 0.00 0.00 3.38; H2 -0.55 0.83 3.85; H3 -0.54 -0.94 3.57; H4 0.99 -0.07 3.85; Si5 0.19 0.32 1.51; Al(s) 1.30 2.20 0.21; Cu(s) -0.87 -1.48 -0.02; Al(s) -1.89 0.81 0.15; Al(s) 1.62 -1.27 0.15"}, "run_times": ["a search for a fragment's poses with the learned potential PET-MAD (120 atoms): 265 s on 16 vCPUs (Intel Xeon).", "relaxations with a learned potential, and not DFT (120 atoms): 17 s on one shared H100.", "rev-vdW-DF2 relaxation of a slab, 4 runs (115 to 120 atoms): 109 to 621 s each on 16 vCPUs (Intel Xeon).", "rev-vdW-DF2 single point on a slab, with a search for lower electronic states, 3 runs (115 to 120 atoms): 61 to 1,162 s each on 16 vCPUs (Intel Xeon).", "r²SCAN+rVV10 single point on a slab, with a search for lower electronic states, 2 runs (115 to 120 atoms): 171 to 216 s each on 16 vCPUs (AMD EPYC).", "optB88-vdW single point on a slab, with a search for lower electronic states, 2 runs (115 to 120 atoms): 124 to 266 s each on 16 vCPUs (Intel Xeon).", "RPBE single point on a slab, with a search for lower electronic states, 2 runs (115 to 120 atoms): 43 to 63 s each on 16 vCPUs (AMD EPYC).", "rev-vdW-DF2 force constants of an adsorbate by finite differences in the DFT code (120 atoms): 1,371 s on 16 vCPUs (Intel Xeon)."]}